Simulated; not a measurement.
{"material": "amorphous SiO₂/largely crystalline HfO₂ with an oxide layer of 50% Hg and 50% Yb", "family": "dipole layers between amorphous silica and largely crystalline hafnia", "design": {"dopant": "Yb", "codopant": "Hg", "share": 50}, "added_cations_1e14_per_cm2": {"Hg": 3.63, "Yb": 3.63}, "method": "Learned potentials made this structure. NEP89 quenched the two films, and PET-MAD relaxed them, and then, with every mass set to 25 u, melted the middle of the stack at 5000 K, held it at 3200 K for 4.5 ps, cooled it to 1400 K in 9 ps and then to 100 K, and relaxed it. r²SCAN in VASP at 420 eV (PAW, Γ point, dipole correction) then relaxed it for up to 12 steps, towards 0.12 eV/Å. Atoms tagged 0 stayed where the potentials put them, and those tagged 2 moved as one body. A threshold shift is the vacuum step of a blank, which is the same stack with a layer of HfO₂, less this stack's. The learned potential is poor for open 4f shells, so it melted Lu in place of Yb, and only the DFT relaxation tells the two apart. There Yb is trivalent, with its 4f electrons held in the core, so their levels are left out of the gap. Our DFT code has no PAW file of Eu, Gd or Yb with 4f in the core, so VASP calculated these cells. The undoped ones are our DFT code's.", "check_against_measurements": "This method missed its check: for six elements, differences between mean shifts were 0.32 V off, where 0.25 was allowed and predicting no change gives 0.44. That supports a large change's direction, and not its size. The other quantities are unchecked. No measured shift was compared for Hg. No measured shift was compared for Yb.", "limits": "There is no silicon channel, gate metal or fixed charge, and the layer was put at the interface by hand. The potentials have no explicit long-range electrostatics. PET-MAD's energies favour large dipoles more than r²SCAN's do, so it probably exaggerates differences between layers. The slab's free faces can set its gap. The melt's height is fixed by an assumed volume for each oxide, which the added thickness mostly repeats.", "note": "This is one small glass. Its step scatters from glass to glass by 0.6 to 1.2 V, depending on the layer, so only the mean of many is a prediction. A state's shares are of its weight inside VASP's PAW spheres, and another division would give other shares.", "zero_of_the_shifts": "The blank only adds HfO₂ to HfO₂, which should shift nothing, yet its vacuum step lies 0.26 ± 0.05 V from that of the stack with no layer, for an unknown cause. So the zero of these shifts is unsure by about that much, and those from the blank were mostly more negative than the measured ones.", "r2SCAN": {"vacuum_step_hafnia_less_silica_eV": -1.143, "slab_gap_eV": 2.312, "highest_filled_state_shares": {"O": 0.81, "Si": 0.0, "Hf": 0.0, "Hg": 0.1, "Yb": 0.08}, "lowest_empty_state_shares": {"O": 0.4, "Si": 0.01, "Hf": 0.04, "Hg": 0.47, "Yb": 0.07}, "threshold_shift_V": 0.347, "largest_force_left_eV_per_angstrom": 1.493, "dopants": {"Hg": {"effective_coordination_number": 2.05, "oxygen_bond_angstrom": 2.039, "share_of_its_oxygens_on_Si": 0.5, "share_of_its_oxygens_on_Hf": 0.12}, "Yb": {"effective_coordination_number": 4.9, "oxygen_bond_angstrom": 2.201, "share_of_its_oxygens_on_Si": 0.29, "share_of_its_oxygens_on_Hf": 0.53}}, "Si_O_Si_bridges": 43, "oxygens_on_one_Si": 10, "O_O_bonds": 0}, "structure_from_the_learned_potentials": {"cell_angstrom": [10.5, 10.5, 29.0], "elements": "O Si O O Si O O O Si O O O Si Si O O Si O O Si Si Si O O O O O O O Si Si O O Si O Si Si O Si O O O O O O O Si O O Si O Si O Si O Si O O O Si O O O Si O O Si Si O O O O O O Hf O O Hf O Hf O Hf O O Hf O O O O O O Hf O O Hf Hf O O Hf O Hf O O O O O O Hf Hf Hf O Hf O Hf Hf O Hf O O O O Hf O O O Hf Hf O O Hf O O O Hf O O Hf O O O Hf O O O Hg O Yb O O O Yb O Hg Hg O O O Yb O Yb O Hg", "tags": "111010011110011110000000011011011100110100001000111110100110100100001011222122221211212122112121111122112111112221121122112212211222121112221221111111111111111111", "positions_angstrom": [[0.217, 9.716, 12.814], [0.181, 10.373, 14.3], [5.972, 6.179, 9.121], [5.727, 4.44, 7.329], [2.837, 8.421, 10.732], [9.86, 3.636, 5.929], [4.069, 10.345, 7.668], [7.261, 8.107, 10.478], [1.946, 1.799, 15.578], [6.932, 3.892, 9.722], [2.448, 7.385, 11.939], [3.89, 1.062, 5.325], [5.192, 7.603, 6.113], [5.833, 1.201, 11.216], [0.961, 5.728, 10.432], [3.228, 5.763, 9.142], [1.726, 6.43, 9.213], [2.062, 2.992, 5.678], [9.553, 6.292, 6.087], [6.739, 4.906, 8.487], [4.602, 10.347, 6.123], [10.162, 10.208, 6.555], [0.714, 2.523, 7.866], [4.682, 3.587, 5.241], [3.867, 2.398, 7.584], [9.424, 0.928, 14.388], [2.074, 1.965, 12.08], [0.279, 1.008, 5.758], [8.92, 2.301, 9.12], [8.429, 8.602, 9.432], [3.622, 2.554, 5.964], [1.828, 8.032, 9.51], [4.866, 2.126, 12.096], [6.762, 8.705, 11.954], [6.201, 0.14, 6.29], [4.479, 6.776, 8.957], [9.701, 8.689, 12.08], [0.527, 1.166, 10.263], [4.22, 1.172, 8.61], [2.968, 1.355, 9.596], [7.399, 4.626, 5.353], [4.439, 8.884, 5.415], [8.222, 4.952, 7.8], [5.248, 6.187, 5.319], [5.503, 1.16, 9.574], [1.017, 6.368, 7.795], [5.783, 4.693, 5.737], [9.318, 7.638, 8.423], [5.826, 7.742, 12.856], [1.182, 6.302, 11.962], [2.582, 9.936, 11.185], [2.044, 0.968, 10.853], [10.226, 9.342, 15.46], [8.778, 4.847, 6.254], [6.021, 10.148, 11.74], [7.301, 9.563, 6.793], [8.658, 9.953, 6.014], [1.56, 5.083, 12.904], [10.327, 7.188, 12.302], [10.303, 7.266, 7.179], [7.368, 1.775, 11.211], [10.142, 0.188, 8.109], [4.367, 7.405, 7.484], [8.104, 2.96, 10.368], [7.586, 9.566, 8.396], [0.325, 8.695, 6.525], [10.347, 1.604, 8.877], [0.586, 2.57, 6.25], [9.103, 3.704, 11.384], [6.732, 8.081, 6.39], [9.564, 9.108, 10.503], [4.292, 7.968, 10.1], [8.801, 9.415, 21.744], [5.302, 6.692, 21.944], [1.803, 8.166, 23.329], [6.683, 6.311, 15.75], [3.544, 1.77, 23.753], [0.048, 0.33, 22.223], [5.295, 4.163, 21.747], [0.049, 5.579, 22.23], [5.462, 3.211, 15.441], [5.304, 8.166, 23.334], [0.084, 5.396, 20.115], [1.789, 10.412, 18.153], [7.05, 0.328, 22.23], [3.61, 10.488, 20.131], [7.048, 1.768, 23.758], [2.128, 2.322, 19.176], [0.052, 9.461, 23.696], [1.8, 6.692, 21.941], [8.22, 8.833, 12.743], [8.807, 4.492, 19.571], [1.798, 1.442, 21.937], [3.301, 1.56, 16.458], [8.796, 2.915, 23.334], [1.7, 8.979, 19.593], [3.566, 5.168, 20.027], [5.264, 7.821, 17.939], [6.847, 1.403, 18.544], [8.278, 5.234, 17.773], [1.796, 2.914, 23.331], [7.055, 9.462, 23.707], [3.8, 6.607, 16.025], [0.683, 1.972, 16.572], [3.551, 7.022, 23.753], [7.527, 1.928, 16.77], [0.088, 0.143, 20.138], [5.463, 4.227, 19.617], [0.272, 1.323, 18.43], [3.594, 6.634, 18.134], [0.048, 1.767, 23.754], [3.55, 5.579, 22.228], [8.801, 6.692, 21.942], [3.536, 1.057, 18.393], [1.667, 4.225, 19.485], [8.799, 1.445, 21.941], [5.191, 6.806, 14.535], [8.895, 0.382, 18.198], [3.554, 9.464, 23.705], [0.053, 7.02, 23.758], [4.987, 2.463, 18.789], [8.795, 9.228, 19.511], [5.307, 9.413, 21.748], [5.3, 1.441, 21.944], [8.301, 8.447, 17.439], [8.803, 8.166, 23.331], [7.049, 5.577, 22.232], [10.228, 3.157, 19.031], [3.563, 7.947, 19.813], [3.549, 0.328, 22.227], [7.039, 4.21, 23.708], [1.806, 9.413, 21.744], [1.944, 7.736, 17.939], [5.296, 2.916, 23.333], [7.046, 0.085, 20.118], [1.624, 0.566, 14.571], [5.313, 9.074, 19.623], [8.79, 4.165, 21.75], [7.053, 7.018, 23.759], [1.796, 4.163, 21.747], [7.074, 6.942, 17.741], [0.041, 4.21, 23.704], [3.545, 4.213, 23.705], [10.399, 8.137, 19.605], [5.654, 1.18, 15.069], [7.01, 5.48, 20.124], [3.21, 3.508, 12.81], [5.337, 0.003, 18.13], [7.12, 8.047, 19.658], [7.322, 3.046, 19.554], [8.309, 10.227, 16.032], [6.428, 9.828, 15.163], [9.333, 2.446, 12.977], [10.163, 5.452, 14.849], [2.401, 4.872, 17.746], [5.284, 5.154, 17.873], [4.451, 5.132, 13.935], [7.348, 4.016, 16.055], [8.704, 4.02, 14.55], [3.767, 4.355, 15.963], [2.39, 3.156, 14.771], [0.684, 7.315, 16.266]]}, "structure_after_r2SCAN": {"cell_angstrom": [10.5, 10.5, 29.0], "elements": "O Si O O Si O O O Si O O O Si Si O O Si O O Si Si Si O O O O O O O Si Si O O Si O Si Si O Si O O O O O O O Si O O Si O Si O Si O Si O O O Si O O O Si O O Si Si O O O O O O Hf O O Hf O Hf O Hf O O Hf O O O O O O Hf O O Hf Hf O O Hf O Hf O O O O O O Hf Hf Hf O Hf O Hf Hf O Hf O O O O Hf O O O Hf Hf O O Hf O O O Hf O O Hf O O O Hf O O O Hg O Yb O O O Yb O Hg Hg O O O Yb O Yb O Hg", "tags": "111010011110011110000000011011011100110100001000111110100110100100001011222122221211212122112121111122112111112221121122112212211222121112221221111111111111111111", "positions_angstrom": [[0.364, 9.784, 12.655], [0.462, 10.23, 14.206], [5.966, 6.17, 9.131], [5.727, 4.44, 7.329], [2.892, 8.519, 10.653], [9.86, 3.636, 5.929], [4.069, 10.345, 7.668], [7.355, 8.019, 10.498], [2.24, 1.575, 15.639], [6.958, 3.898, 9.752], [2.524, 7.559, 11.929], [3.89, 1.062, 5.325], [5.192, 7.603, 6.113], [5.91, 1.024, 11.156], [1.055, 5.772, 10.512], [3.233, 5.763, 9.154], [1.745, 6.444, 9.206], [2.062, 2.992, 5.678], [9.553, 6.292, 6.087], [6.739, 4.906, 8.487], [4.602, 10.347, 6.123], [10.162, 10.208, 6.555], [0.714, 2.523, 7.866], [4.682, 3.587, 5.241], [3.867, 2.398, 7.584], [9.742, 0.789, 14.466], [2.104, 1.992, 12.14], [0.279, 1.008, 5.758], [8.955, 2.352, 9.16], [8.444, 8.604, 9.414], [3.622, 2.554, 5.964], [1.836, 8.051, 9.497], [4.965, 1.932, 12.089], [6.857, 8.599, 11.979], [6.201, 0.14, 6.29], [4.479, 6.776, 8.957], [9.761, 8.774, 12.004], [0.568, 1.233, 10.261], [4.22, 1.172, 8.61], [3.028, 1.523, 9.641], [7.399, 4.626, 5.353], [4.439, 8.884, 5.415], [8.222, 4.952, 7.8], [5.248, 6.187, 5.319], [5.526, 1.059, 9.543], [1.017, 6.368, 7.795], [5.783, 4.693, 5.737], [9.318, 7.638, 8.423], [6.017, 7.576, 12.912], [1.284, 6.508, 11.956], [2.656, 10.032, 11.078], [2.075, 1.064, 10.848], [10.446, 9.016, 15.184], [8.778, 4.847, 6.254], [6.044, 9.993, 11.715], [7.301, 9.563, 6.793], [8.658, 9.953, 6.014], [1.806, 5.414, 13.06], [10.39, 7.278, 12.284], [10.303, 7.266, 7.179], [7.417, 1.642, 11.162], [10.142, 0.188, 8.109], [4.367, 7.405, 7.484], [8.092, 2.926, 10.41], [7.586, 9.566, 8.396], [0.325, 8.695, 6.525], [10.347, 1.604, 8.877], [0.586, 2.57, 6.25], [9.002, 3.613, 11.578], [6.732, 8.081, 6.39], [9.591, 9.179, 10.442], [4.325, 8.005, 10.061], [9.204, 9.16, 21.809], [5.705, 6.438, 22.008], [2.206, 7.912, 23.394], [6.971, 6.059, 15.773], [3.947, 1.516, 23.818], [0.452, 0.075, 22.288], [5.698, 3.908, 21.812], [0.452, 5.324, 22.295], [5.812, 3.06, 15.494], [5.707, 7.911, 23.399], [0.499, 5.166, 20.188], [2.168, 10.143, 18.202], [7.453, 0.074, 22.295], [3.988, 10.244, 20.175], [7.451, 1.513, 23.823], [2.485, 2.066, 19.24], [0.455, 9.207, 23.761], [2.203, 6.437, 22.006], [8.316, 8.895, 12.72], [9.199, 4.324, 19.666], [2.201, 1.188, 22.002], [3.61, 1.399, 16.512], [9.199, 2.66, 23.399], [2.096, 8.764, 19.685], [3.961, 4.939, 20.078], [5.613, 7.59, 17.99], [7.203, 1.174, 18.657], [8.635, 5.163, 17.918], [2.199, 2.66, 23.395], [7.458, 9.207, 23.771], [4.158, 6.322, 16.076], [0.977, 1.676, 16.633], [3.954, 6.768, 23.818], [7.819, 1.665, 16.853], [0.499, -0.077, 20.209], [5.863, 4.01, 19.705], [0.65, 1.131, 18.535], [3.982, 6.355, 18.178], [0.451, 1.513, 23.819], [3.953, 5.324, 22.293], [9.204, 6.438, 22.007], [3.909, 0.83, 18.457], [2.058, 3.986, 19.579], [9.202, 1.191, 22.006], [5.48, 6.522, 14.559], [9.269, 0.166, 18.291], [3.957, 9.21, 23.77], [0.456, 6.765, 23.822], [5.345, 2.224, 18.917], [9.197, 9.069, 19.642], [5.71, 9.158, 21.813], [5.703, 1.187, 22.009], [8.768, 8.243, 17.273], [9.206, 7.911, 23.396], [7.452, 5.323, 22.296], [10.601, 2.958, 19.087], [3.896, 7.71, 19.803], [3.952, 0.074, 22.292], [7.442, 3.956, 23.773], [2.209, 9.159, 21.808], [2.242, 7.386, 17.945], [5.699, 2.662, 23.398], [7.428, -0.142, 20.198], [1.91, 0.314, 14.633], [5.67, 8.834, 19.675], [9.193, 3.91, 21.815], [7.456, 6.764, 23.824], [2.199, 3.909, 21.812], [7.486, 6.835, 17.7], [0.444, 3.956, 23.769], [3.948, 3.959, 23.77], [10.784, 7.958, 19.582], [5.988, 1.037, 15.113], [7.396, 5.232, 20.245], [3.584, 3.281, 12.805], [5.706, -0.224, 18.205], [7.543, 7.866, 19.586], [7.72, 2.878, 19.51], [8.597, 10.105, 16.082], [6.756, 9.679, 15.179], [9.405, 2.241, 13.03], [10.757, 4.794, 14.232], [2.806, 4.579, 17.816], [5.688, 4.911, 17.941], [4.66, 4.9, 13.911], [7.618, 3.867, 16.394], [9.2, 3.866, 15.132], [4.067, 4.069, 16.026], [2.625, 2.937, 14.773], [0.975, 7.841, 16.464]]}, "run_times": ["melt and quench of 2 cells with the learned potential PET-MAD, 64 runs (162 atoms): 2,066 to 5,110 s each on 4 vCPUs (AMD EPYC, Intel Xeon).", "r²SCAN relaxation in VASP, 114 runs (162 atoms): 1,235 to 19,064 s each on 16 vCPUs (AMD EPYC, Intel Xeon).", "HSE06 single point in VASP, 3 runs (162 atoms): 1,603 to 1,974 s each on 16 vCPUs (AMD EPYC)."]}